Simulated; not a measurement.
{"formula": "Ta6CN2", "space_group": "P-31m", "property": "relaxed structure and formation energy", "method": {"name": "r²SCAN", "program": "dft", "known_error": "On compounds other than oxides and halides in our tests, it missed measured formation enthalpies by 0.06 eV per atom and volumes by 1.6% on average. Its competing phases and elements may have used any of our builds. Put on one zero, their energies agreed within 0.13 meV per atom in nine of ten, but about one magnetic run in fifty ended in another state."}, "notes": ["A learned potential took the relaxation's first steps, and DFT finished it. No distortion of lower symmetry was looked for, except any that an order of spins or orbitals brings, so the crystal may be unstable against one.", "The values with spin–orbit coupling rest on a further run, with no atom moved. All the others leave it out.", "The hull is built from a list of measured and predicted phases of these elements, in the same method. Most of those were relaxed by a learned potential and then loosely by DFT, which in a few left the potential's cell as it was.", "In our tests the cohesive energies of 22 transition metals missed by 0.4 eV per atom on average, and a compound carries its elements' errors in proportion.", "The states at the Fermi level are averaged over about 0.1 eV.", "The formation energy is relative to bcc Ta, graphite and N₂ molecules."], "values": {"formation_energy_eV_per_atom": -0.909, "energy_above_hull_meV_per_atom": 21, "cohesive_energy_eV_per_atom": 8.12, "band_gap_eV": 0.0, "states_at_fermi_level_per_eV_per_atom": 0.3, "unenhanced_sommerfeld_coefficient_mJ_per_K2_per_mol_of_atoms": 0.7, "density_g_per_cm3": 15.46, "volume_Å3_per_atom": 13.44, "magnetic_order": "none", "formation_energy_with_spin_orbit_eV_per_atom": -0.914, "band_gap_with_spin_orbit_eV": 0.0, "states_at_fermi_level_with_spin_orbit_per_eV_per_atom": 0.3, "dimensions_of_bonding": 3, "is_polar": false, "nearest_neighbours_Å": {"Ta–C": 2.16, "Ta–N": 2.16}, "neighbours": {"Ta": "1 C at 2.16 Å, 2 N at 2.16 Å and 12 Ta at 3.01 to 3.08 Å", "C": "6 Ta at 2.16 Å [CTa₆ octahedron]", "N": "6 Ta at 2.16 Å [NTa₆ octahedron]"}, "lowest_mixture_of_other_formulas": [{"formula": "Ta2N", "space_group": "P-31m", "share_of_atoms": 0.667, "formation_energy_eV_per_atom": -1.035, "structure_is_from": "the Materials Project"}, {"formula": "Ta2C", "space_group": "P-3m1", "share_of_atoms": 0.333, "formation_energy_eV_per_atom": -0.698, "structure_is_from": "the Materials Project"}], "energy_above_that_mixture_meV_per_atom": 13}, "structure": {"cell": {"a": 5.318, "c": 4.937}, "sites": [["Ta", "6k", 0.3347, 0, 0.2477], ["C", "1a", 0, 0, 0], ["N", "2d", "1/3", "2/3", 0.5]], "relaxed_in": "r²SCAN", "before_relaxation": {"source": "a calculated one, made by putting other elements into a structure from the Materials Project or the Crystallography Open Database and relaxing it with the learned potential PET-OMat", "space_group": "P-31m", "cell": {"a": 5.354, "c": 4.948}, "sites": [["Ta", "6k", 0.3328, 0, 0.2492], ["C", "1a", 0, 0, 0], ["N", "2d", "1/3", "2/3", 0.5]]}}, "notes_on_the_results": {"notes": ["Through its 1 C and 2 N, Ta shares an edge with 1 Ta, and corners with 13 Ta (Ta–C/N–Ta 89 to 180°).", "The crystal lies 21 meV per atom above another structure of this formula, one from our own calculations in space group P312. That structure has a formation energy of −0.930 eV per atom and 13.4 Å³ per atom, and is listed with 9 atoms in its primitive cell. On its own mesh of k-points, that structure's gap is zero in r²SCAN.", "No lower state came from starting with parallel spins."]}, "run_times": {"relaxation_and_ground_state": ["r²SCAN single point, 5 runs (9 atoms): from 4 s (7×7×7 k-mesh, light settings) to 33 s (7×7×7 k-mesh, spin-polarised, light settings) on 4 vCPUs, summing to 72 s.", "r²SCAN relaxation, 2 runs (9 atoms): 13 s (10×10×10 k-mesh, 4 steps) and 16 s (392 k-points, 5 steps) on 4 vCPUs.", "r²SCAN single point with band energies (9 atoms, 8×8×8 k-mesh, bands at 249 k-points): 21 s on 4 vCPUs (Intel Xeon 6975P-C).", "r²SCAN single point with density of states (9 atoms, 150 k-points, 1,200-point k-mesh for the density of states): 16 s on 4 vCPUs (Intel Xeon Platinum 8259CL).", "r²SCAN+SOC single point with density of states (9 atoms, 150 k-points, 1,200-point k-mesh for the density of states): 35 s on 4 vCPUs (Intel Xeon 6975P-C).", "Together these used 12 vCPU-minutes."]}}